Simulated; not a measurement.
{"material": "amorphous Si₅₈Al₄₂ oxynitride with 49% N", "family": "silicate glasses and oxynitrides", "design": {"base": "Si", "second": "Al", "second_percent": 42, "third": null, "third_percent": 0, "fourth": null, "fourth_percent": 0, "nitrogen": 49}, "nominal_atomic_percent": {"Al": 17.23, "N": 28.9, "O": 30.08, "Si": 23.79}, "method": "One cell of this glass, which learned potentials quenched from the melt and DFT then relaxed. One cell's values scatter about the glass's. Springs kept the hot anions from pairing. So fast a quench leaves more disorder than a real glass has, and the composition may really crystallise or unmix. VASP then calculated the cells in r²SCAN+rVV10 at one k-point, without spin. A cell counts as relaxed if no force is over 0.15 eV/Å. A learned potential proposes how the ions follow a strain or a field, and directions in which it slides are pinned. That can leave one cell's modulus a fifth too high. The moduli are Voigt's averages, an upper bound. Neighbours are counted within 1.32 times the cation's usual distance to its three nearest anions, and their means are over the cations. The mean bond length averages each kind of bond's median. The formation energy is from the elements' crystals and molecules, whose runs had their own cutoff and k-meshes, with no correction. The electrons' responses are plain r²SCAN's. The spectrum is of independent electrons on a finer mesh, with the empty bands raised by HSE06's shift. Tauc's line is fitted where α is 30,000 to 200,000 per cm, and no gap is given where it ends well below the cells' lowest transitions. The index is at 633 nm, from ε∞ in a finite field, with that spectrum's dispersion.", "check_against_measurements": {"summary": "Against measurements on dense films and bulk glasses of oxides and oxynitrides, this method's mean error, and its root-mean-square error in a change, were: density 1% low and 5% (45 cases); Young's modulus 18% low and 21% (29 cases); index 1% high and 3% (34 cases); dielectric constant κ 3% low and 37% (76 cases); Tauc gap 13% low and 23% (31 cases, and 1 with no value). Over amorphous materials of all sorts, they were 1% high and 2% for 50 bond lengths, and 1% high and 13% for 53 coordination numbers. No formation energy or thermal conductivity was compared.", "properties": {"density": {"bar": "met", "least_change_taken_as_resolved": "12%"}, "Young's modulus": {"bar": "missed, with an error in a change of 21% (23% among films), against a bar of 11% and 64% for predicting no change", "least_change_taken_as_resolved": "26%"}, "refractive index": {"bar": "missed, with an error in a change of 4.1% among films, against a bar of 3.5% and 19% for predicting no change", "least_change_taken_as_resolved": "7%"}, "dielectric constant κ": {"bar": "missed, with an error in a change of 37% (45% among films), against a bar of 15% and 90% for predicting no change", "least_change_taken_as_resolved": "45%"}, "Tauc gap": {"bar": "missed, with an error in a change of 23%, against a bar of 9% and 39% for predicting no change", "least_change_taken_as_resolved": "26%"}, "mean bond length": {"bar": "missed, with an error in a change of 2.7% among films, against a bar of 2% and 22% for predicting no change", "least_change_taken_as_resolved": "4%"}, "mean coordination number": {"bar": "missed, with an error in a change of 13% (15% among films), against a bar of 10% and 69% for predicting no change", "least_change_taken_as_resolved": "17%"}}}, "atoms_in_the_cell": {"Al": 17, "N": 27, "O": 29, "Si": 22}, "density_g_per_cm3": 2.82, "mean_coordination": 4.051, "mean_bond_length_angstrom": 1.761, "formation_energy_ev_per_atom": -2.037, "static_dielectric_constant": 7.335, "refractive_index": 1.796, "tauc_gap_ev": 5.029, "electronic_dielectric_constant": 3.156, "hse06_gap_between_levels_at_gamma_ev": 4.231, "failures": ["It gave no elastic constants. They came out unstable, which this method's noise can cause."], "structure_from_the_learned_potential": {"cubic_cell_side_angstrom": 10.444, "positions_angstrom": {"Al": [[9.83, 8.438, 6.827], [6.379, 7.433, 3.359], [5.599, 8.749, 0.758], [5.277, 7.607, 8.269], [10.398, 1.273, 8.702], [0.696, 1.897, 5.929], [0.224, 9.305, 9.869], [3.434, 3.454, 2.69], [8.263, 3.282, 6.479], [3.725, 1.921, 5.068], [4.647, 1.137, 2.361], [8.21, 0.775, 6.798], [2.481, 0.401, 0.439], [1.818, 7.746, 4.834], [7.555, 5.899, 6.384], [7.81, 9.582, 8.902], [2.427, 9.272, 7.658]], "N": [[8.929, 8.92, 10.159], [0.028, 8.269, 5.14], [4.713, 10.394, 0.87], [5.215, 2.954, 2.561], [5.371, 3.74, 8.333], [9.841, 8.318, 2.334], [5.92, 6.227, 9.34], [3.327, 7.926, 8.63], [5.952, 9.126, 9.293], [3.335, 3.652, 4.54], [1.777, 8.956, 0.541], [7.959, 4.751, 7.863], [8.19, 4.594, 5.291], [2.45, 3.096, 8.682], [3.258, 0.283, 9.079], [0.223, 2.18, 2.326], [1.335, 0.889, 7.356], [6.954, 2.055, 6.672], [0.508, 0.699, 10.362], [4.073, 1.761, 6.869], [2.848, 1.644, 1.945], [7.856, 4.142, 2.447], [4.324, 0.5, 4.077], [0.499, 5.248, 8.57], [6.992, 8.294, 1.808], [8.164, 9.36, 6.949], [6.307, 7.182, 6.71]], "O": [[10.153, 4.517, 0.905], [2.98, 8.957, 5.789], [5.812, 1.276, 8.969], [1.737, 1.516, 4.582], [10.331, 4.456, 3.569], [8.76, 0.68, 8.511], [2.032, 7.832, 3.107], [8.747, 0.154, 1.755], [1.553, 6.536, 0.227], [7.667, 8.322, 4.538], [4.159, 7.397, 0.644], [4.919, 8.247, 3.928], [1.239, 3.689, 6.309], [0.628, 8.84, 8.12], [10.14, 2.903, 8.18], [7.337, 4.21, 10.303], [5.639, 9.639, 6.013], [2.074, 4.342, 2.018], [1.095, 10.216, 2.757], [9.139, 6.818, 7.123], [3.58, 5.137, 9.842], [2.035, 6.091, 5.234], [8.755, 6.443, 3.577], [3.349, 4.984, 7.081], [5.365, 5.208, 1.384], [8.857, 2.338, 0.434], [9.259, 6.299, 9.876], [9.39, 1.837, 5.911], [6.106, 5.691, 3.65]], "Si": [[2.607, 4.674, 5.634], [3.741, 4.253, 8.474], [4.438, 9.47, 4.865], [2.703, 7.688, 10.199], [8.75, 4.846, 3.762], [8.524, 8.959, 1.365], [1.551, 1.28, 2.963], [8.419, 3.79, 0.916], [9.292, 5.746, 8.324], [2.802, 1.532, 7.976], [5.59, 2.176, 7.6], [6.902, 8.607, 6.053], [9.805, 1.233, 1.158], [4.931, 0.088, 9.603], [9.342, 7.9, 3.946], [6.625, 4.73, 8.944], [4.815, 5.927, 0.113], [1.037, 3.776, 7.984], [0.301, 5.681, 10.217], [0.592, 3.849, 2.263], [1.084, 8.705, 2.187], [6.103, 4.399, 2.625]]}}, "structure_relaxed_by_dft": {"cubic_cell_side_angstrom": 10.415, "positions_angstrom": {"Al": [[9.802, 8.413, 6.811], [6.377, 7.403, 3.362], [5.582, 8.715, 0.756], [5.248, 7.576, 8.244], [10.365, 1.277, 8.668], [0.699, 1.88, 5.906], [0.223, 9.283, 9.839], [3.443, 3.455, 2.653], [8.276, 3.258, 6.489], [3.721, 1.924, 5.042], [4.643, 1.128, 2.356], [8.181, 0.758, 6.756], [2.494, 0.399, 0.443], [1.816, 7.738, 4.817], [7.524, 5.863, 6.35], [7.785, 9.557, 8.879], [2.41, 9.265, 7.638]], "N": [[8.905, 8.877, 10.121], [0.032, 8.267, 5.124], [4.698, 10.36, 0.87], [5.22, 2.927, 2.554], [5.341, 3.737, 8.308], [9.822, 8.265, 2.317], [5.901, 6.213, 9.342], [3.311, 7.908, 8.594], [5.937, 9.098, 9.266], [3.333, 3.651, 4.504], [1.78, 8.934, 0.536], [7.923, 4.734, 7.853], [8.23, 4.566, 5.3], [2.429, 3.091, 8.663], [3.251, 0.28, 9.053], [0.226, 2.182, 2.323], [1.336, 0.875, 7.338], [6.942, 2.051, 6.65], [0.515, 0.707, 10.329], [4.062, 1.76, 6.844], [2.848, 1.641, 1.931], [7.845, 4.144, 2.449], [4.317, 0.498, 4.066], [0.492, 5.251, 8.534], [6.975, 8.246, 1.799], [8.132, 9.321, 6.935], [6.279, 7.146, 6.687]], "O": [[10.121, 4.492, 0.888], [2.966, 8.942, 5.77], [5.791, 1.289, 8.952], [1.754, 1.5, 4.575], [10.333, 4.493, 3.538], [8.735, 0.678, 8.476], [2.052, 7.821, 3.094], [8.734, 0.136, 1.753], [1.536, 6.521, 0.238], [7.643, 8.33, 4.524], [4.142, 7.387, 0.645], [4.916, 8.212, 3.931], [1.234, 3.676, 6.27], [0.622, 8.814, 8.101], [10.099, 2.903, 8.124], [7.279, 4.174, 10.294], [5.606, 9.607, 6.021], [2.086, 4.332, 1.969], [1.073, 10.191, 2.744], [9.104, 6.8, 7.099], [3.557, 5.136, 9.819], [2.008, 6.085, 5.22], [8.694, 6.441, 3.585], [3.324, 4.971, 7.053], [5.301, 5.203, 1.434], [8.822, 2.319, 0.428], [9.208, 6.275, 9.86], [9.373, 1.796, 5.876], [6.104, 5.665, 3.68]], "Si": [[2.595, 4.666, 5.596], [3.719, 4.248, 8.451], [4.423, 9.445, 4.85], [2.691, 7.663, 10.157], [8.745, 4.839, 3.763], [8.501, 8.909, 1.354], [1.554, 1.276, 2.957], [8.383, 3.768, 0.917], [9.246, 5.731, 8.303], [2.797, 1.532, 7.954], [5.578, 2.178, 7.571], [6.87, 8.575, 6.042], [9.785, 1.225, 1.155], [4.926, 0.09, 9.58], [9.314, 7.891, 3.937], [6.594, 4.717, 8.932], [4.793, 5.908, 0.138], [1.033, 3.783, 7.945], [0.289, 5.666, 10.187], [0.606, 3.846, 2.244], [1.088, 8.676, 2.174], [6.091, 4.376, 2.643]]}}, "run_times": ["melt and quench on the learned potential PET-MAD-S 1.6 (with VASP's single points, to correct its pressure), 6 runs (95 to 100 atoms): 4,828 to 6,425 s each on 4 vCPUs (AMD EPYC).", "r²SCAN+rVV10 relaxation in VASP, 6 runs (95 to 100 atoms): 164 to 657 s each on 16 vCPUs (AMD EPYC, Intel Xeon).", "r²SCAN response to a field in VASP, 4 runs (95 to 100 atoms): 404 to 1,115 s each on 16 vCPUs (AMD EPYC, Intel Xeon).", "r²SCAN+rVV10 force constants in VASP, 4 runs (95 to 100 atoms): 310 to 602 s each on 16 vCPUs (AMD EPYC, Intel Xeon).", "r²SCAN+rVV10 elastic constants in VASP, 5 runs (100 atoms): 462 to 1,228 s each on 16 vCPUs (AMD EPYC, Intel Xeon).", "HSE06 levels in VASP, 4 runs (95 to 100 atoms): 92 to 183 s each on 16 vCPUs (AMD EPYC, Intel Xeon).", "r²SCAN optical spectrum in VASP, 4 runs (95 to 100 atoms): 316 to 726 s each on 16 vCPUs (AMD EPYC, Intel Xeon).", "r²SCAN+rVV10 elastic constants in VASP, with no result: 852 s on 16 vCPUs (AMD EPYC)."]}